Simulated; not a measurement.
{"formula": "SrBe3O4", "space_group": "P-62c", "property": "point defect", "of": {"defect": "C on O's site", "site": ["O", "2d", "2/3", "1/3", 0.25]}, "method": {"name": "HSE06 supercell at one k-point, with the atoms held where r²SCAN left them after a search in PBEsol, and corrected for its size", "program": "VASP 6.6.1, with our DFT code for the band gap and the permittivities, and pydefect 0.10.1 for the correction"}, "notes": ["The remaining notes are on the crystal's structure and ground state.", "The gap in r²SCAN is typically 20 to 30% too narrow, by our tests."], "caution": "Some of these results are doubtful; see the notes after them.", "values": {"host_band_gap_eV": 5.72, "stable_charges": [4, 3, 2, 1, 0, -1, -2], "further_charges_may_be_stable": true, "transition_levels": [{"charges": "+4/+3", "above_valence_band_eV": 1.03, "below_conduction_band_eV": 4.69}, {"charges": "+3/+2", "above_valence_band_eV": 1.64, "below_conduction_band_eV": 4.08}, {"charges": "+2/+1", "above_valence_band_eV": 1.98, "below_conduction_band_eV": 3.75}, {"charges": "+1/0", "above_valence_band_eV": 2.2, "below_conduction_band_eV": 3.53}, {"charges": "0/-1", "above_valence_band_eV": 3.95, "below_conduction_band_eV": 1.77}, {"charges": "-1/-2", "above_valence_band_eV": 4.96, "below_conduction_band_eV": 0.77}]}, "structure": {"cell": {"a": 4.587, "c": 8.917}, "sites": [["Sr", "2c", "1/3", "2/3", 0.25], ["Be", "2a", 0, 0, 0], ["Be", "4f", "1/3", "2/3", 0.5711], ["O", "2d", "2/3", "1/3", 0.25], ["O", "6g", 0.3344, 0, 0]], "relaxed_in": "r²SCAN", "starting_structure": "a measured one from the Crystallography Open Database"}, "ground_state": {"method": "r²SCAN", "program": "our DFT code", "energy_above_hull_meV_per_atom": 0, "magnetic_order": "none"}, "notes_on_the_results": {"notes": ["Charges from +4 to −2 were calculated, in a supercell of 112 atoms whose images lie 10.0 Å apart. There, at one mean-value k-point, away from Γ, VASP relaxed 24 defect structures with PBEsol, and then, with r²SCAN, the best at each charge that the defect held. A relaxation stops, often at its first step in the second functional, once it is predicted to gain under 4 meV more in the first or 8 meV in the second, and that gain is counted. One that runs out of steps may have up to 50 meV left. The size correction (after Kumagai and Oba) uses a static permittivity of 8.0 to 8.8 by axis. Of two sites it is on the one that is lowest at a charge of −2, by 0.78 eV in PBEsol. Its other charges were started only there, and on another site its levels may differ.", "VASP then ran HSE06 on seven of the defect's structures and on the perfect cell, with the atoms held. Those are the states that were stable in r²SCAN or might become so, and the hybrid hasn't tested any other charge. The valence-band top is the perfect cell's highest level, moved by r²SCAN's step from its k-point to the true top, and the gap of 5.7 eV is HSE06's by our DFT code.", "As the Fermi level rises through the gap, the defect's charge goes from +4 to +3, then +2, then +1, then 0, then −1, then −2. (+4/+3) lies 1.03 eV above the valence-band top and 4.69 eV below the conduction-band bottom. (+3/+2) lies 1.64 eV above the valence-band top and 4.08 eV below the conduction-band bottom. (+2/+1) lies 1.98 eV above the valence-band top and 3.75 eV below the conduction-band bottom. (+1/0) lies 2.20 eV above the valence-band top and 3.53 eV below the conduction-band bottom. (0/−1) lies 3.95 eV above the valence-band top and 1.77 eV below the conduction-band bottom. (−1/−2) lies 4.96 eV above the valence-band top and 0.77 eV below the conduction-band bottom.", "Counting from the valence-band top, the study from r²SCAN's energies, in the same gap, has (+4/+3) at 0.99 eV; (+3/+2) at 1.65 eV; (+2/+1) at 1.89 eV; (+1/0) at 2.14 eV; (0/−1) at 3.93 eV; (−1/−2) at 4.98 eV.", "At a charge of −2, it has 2 Be at 1.69 Å and 1 Sr at 2.54 Å, where O had 2 Be at 1.59 Å and 1 Sr at 2.65 Å. At a charge of −1, with one unpaired electron and 67% of the atoms' spin on one C, it has 2 Be at 1.72 Å and 1 Sr at 2.54 Å, where O had 2 Be at 1.59 Å and 1 Sr at 2.65 Å. At a charge of 0, with two unpaired electrons and 71% of the atoms' spin on one C, it has 2 Be at 1.75 Å, where O had 2 Be at 1.59 Å. At a charge of +1, with one unpaired electron and 64% of the atoms' spin on one C, it has 1 O at 1.51 Å and 2 Be at 1.69 to 1.82 Å, where O had 2 Be at 1.59 Å, and lies 0.3 Å off the site, and one O atom has moved 1.1 Å towards the defect's site. At a charge of +2, it has 1 O at 1.33 Å and 1 Be at 1.74 Å, where O had 2 Be at 1.59 Å (of which 1 Be is now 1.87 Å away), and lies 0.4 Å off the site, and one O atom has moved 1.6 Å off its site.", "No charge more positive than +4 was calculated, though it may reach one, so a level may be missing. Each charge's spin was chosen at a k-point that splits degenerate levels, and in PBEsol unless another came close there, so a higher one may be the true one. Only the nearest neighbours are listed, so longer bonds may be left out.", "In r²SCAN another spin lay about as low at a charge of +1. The hybrid wasn't run with that spin, so such a charge may be more stable than it seems here.", "The charge +1 is stable by only 0.11 eV, which is within this method's error, so it may not be stable at all. HSE06 often makes so wide a gap too narrow, by a few tenths of an eV or, in the widest, by over 2 eV, so levels may lie further from one edge or both than is given, and one just inside the true gap may be missed."], "on_the_method": {"known_error": "Only two deep acceptors' levels were checked, which were 0.06 and 0.13 eV deeper than measured."}}, "run_times": {"this_property": ["Our DFT code, r²SCAN single point (16 atoms, 75 k-points): 10 s on 4 vCPUs (AMD EPYC).", "Our DFT code, HSE06 single point with band energies (16 atoms, 48 k-points, bands at 1 k-point): 12 s on 16 vCPUs (AMD EPYC).", "Our DFT code, r²SCAN single point with band energies (16 atoms, 196 k-points, bands at 4 k-points): 14 s on 4 vCPUs (Intel Xeon).", "Our DFT code, r²SCAN DFPT Γ-point phonons, permittivity and Born charges with their ground state (16 atoms, 75 k-points, further k-points of its own for the field's response): 21 s on 16 vCPUs (AMD EPYC).", "pydefect, finite-size charge corrections, 32 runs: 2 to 4 s each on 4 vCPUs, summing to 90 s.", "Its runs, timed or not, include those on the perfect crystal, and the semilocal search for the defect's structures."]}}